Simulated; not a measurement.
{"material": "Al(111) on SiC(10−10) (4H structure)", "family": "metal films on covalent crystals", "design": {"metal": "Al(111)", "substrate": "4H-SiC(10-10)"}, "interface": "Al(111) on SiC(10−10) (4H structure)", "metal_structure": "fcc", "model": "A clean film on a clean face, at 0 K. It is strained to a common cell with at least six of its atoms to a layer, and never to a smaller one or a multiple of that, even where the two lattices match, so it usually meets the face at many different sites. The work of adhesion is the work to part them, or twice the metal's surface energy if that is less. The contact angle follows from it by the Young–Dupré equation.", "method": "r²SCAN+rVV10 with PAW at 450 eV, in the DFT code. The learned potential PET-MAD searched for the face's reconstruction and the film's placing, and DFT relaxed the lowest that it found, with the ceramic's lower half held and the film's outer layers rigid. There is no dipole correction. Each material's crystal and surface energy, and an insulator's band edges, were calculated once beforehand, and aren't among this design's timed runs.", "check_against_measurements": {"summary": "This method failed its check. The work of adhesion was compared with published wetting, mostly read at second hand. Nearly all is of liquid drops, whose works were divided by 0.78, the median ratio of the liquids' measured tensions to the calculated surface energies. On 27 pairs, changes were 0.65 J/m² off, where 0.45 was allowed and predicting none gives 0.61, and the values were 0.7 J/m² too high on average, perhaps because the measured faces were oxidised. Changes of metal on one crystal were 0.44 off, against 0.70, and changes of crystal 0.92, against 0.36. The angle was not scored, and the height and the barrier are unchecked. Only six of the listed crystals were compared, and no film of Sb, Bi or a compound.", "properties": {}}, "known_limit": "The work to part is the strained film's, while the metal's surface energy is the unstrained one. The contact angle, the cap on the work of adhesion and any interface energy therefore mix the two, and may be biased where the strain changes the film's area by over 5%, as it does in this cell. The size of that bias wasn't calculated.", "caution": "Some of these results are doubtful; see the notes after them.", "work_of_adhesion_J_per_m2": 2.06, "work_to_part_J_per_m2": 2.66, "work_to_part_before_sides_relax_J_per_m2": 3.94, "work_to_part_by_PET_MAD_J_per_m2": 2.37, "given_back_as_sides_relax_J_per_m2": {"film": 0.71, "ceramic": 0.57}, "contact_angle_degrees": 0, "metal_surface_energy_J_per_m2": 1.03, "ceramic_surface_energy_mean_of_both_faces_J_per_m2": 3.38, "first_layer_above_highest_ceramic_atom_angstrom": 1.76, "first_layer_to_nearest_ceramic_atom": {"Al–Si": {"least_angstrom": 2.47, "mean_angstrom": 2.86, "film_atoms": 17, "film_atoms_near_the_least": 8, "near_means_within_angstrom": 0.35}, "Al–C": {"least_angstrom": 1.97, "mean_angstrom": 2.79, "film_atoms": 17, "film_atoms_near_the_least": 8, "near_means_within_angstrom": 0.35}}, "in_the_top_angstrom_of_a_cell_of_the_bare_face": "3 C and 3 Si", "area_angstrom2": 123.8, "film_principal_strains": [0.0667, -0.0093], "angle_as_laid_between_film_shortest_in_plane_bond_and_face_shortest_repeat_degrees": 25.1, "k_mesh": [3, 2, 1], "electron_barrier_with_HSE06_edges_eV": 1.66, "ceramic_HSE06_gap_on_its_mesh_eV": 3.14, "barrier_range_over_the_middle_atoms_eV": 0.79, "barrier_definition": "The bulk's HSE06 conduction edge, lined up on the electrostatic potential at the slab's middle atoms, less the slab's r²SCAN+rVV10 Fermi level. The range is the span of those atoms' line-ups. That span is between single sites of a thin, relaxed slab, and isn't the mean's error. In 173 test designs the innermost atoms alone moved the mean by at most about 0.25 eV.", "bulk_HSE06_and_r2SCAN_edges_seconds_on_16_CPUs": 20, "crystals": ["SiC is indexed in P63mc, with a = 3.075 Å, c = 10.067 Å, as DFT relaxed it. It started from the Materials Project's entry mp-11714, which PET-MAD relaxed first."], "structure_relaxed_by_PET_MAD": {"cell_angstrom": [[3.075, 10.067, 0.0], [-12.299, 0.0, 0.0], [0.0, 0.0, 29.578]], "elements": ["Si", "Si", "Si", "Si", "C", "C", "C", "C", "Si", "Si", "Si", "Si", "Si", "Si", "Si", "Si", "C", "C", "C", "C", "C", "C", "C", "C", "Si", "Si", "Si", "Si", "C", "C", "C", "C", "Si", "Si", "Si", "Si", "C", "C", "C", "C", "Si", "Si", "Si", "Si", "Si", "Si", "Si", "Si", "C", "C", "C", "C", "C", "C", "C", "C", "Si", "Si", "Si", "Si", "C", "C", "C", "C", "Si", "Si", "Si", "Si", "C", "C", "C", "C", "Si", "Si", "Si", "Si", "Si", "Si", "Si", "Si", "C", "C", "C", "C", "C", "C", "C", "C", "Si", "Si", "Si", "Si", "C", "C", "C", "C", "Si", "Si", "Si", "Si", "C", "C", "C", "C", "Si", "Si", "Si", "Si", "Si", "Si", "Si", "Si", "C", "C", "C", "C", "C", "C", "C", "C", "Si", "Si", "Si", "Si", "C", "C", "C", "C", "Al", "Al", "Al", "Al", "Al", "Al", "Al", "Al", "Al", "Al", "Al", "Al", "Al", "Al", "Al", "Al", "Al", "Al", "Al", "Al", "Al", "Al", "Al", "Al", "Al", "Al", "Al", "Al", "Al", "Al", "Al", "Al", "Al", "Al", "Al", "Al", "Al", "Al", "Al", "Al", "Al", "Al", "Al", "Al", "Al", "Al", "Al", "Al", "Al", "Al", "Al", "Al", "Al", "Al", "Al", "Al", "Al", "Al", "Al", "Al", "Al", "Al", "Al", "Al", "Al", "Al", "Al", "Al"], "positions_angstrom": [[-7.687, 7.661, 5.551], [-4.612, 7.661, 5.551], [-1.537, 7.661, 5.551], [1.537, 7.661, 5.551], [-7.687, 9.376, 5.5], [-4.612, 9.376, 5.5], [-1.537, 9.376, 5.5], [1.537, 9.376, 5.5], [-9.224, 0.084, 6.136], [-6.15, 0.084, 6.136], [-3.075, 0.084, 6.136], [-0.0, 0.084, 6.136], [-9.224, 4.964, 6.415], [-6.149, 4.964, 6.415], [-3.074, 4.964, 6.415], [0.0, 4.964, 6.415], [-9.224, 1.916, 6.32], [-6.149, 1.916, 6.32], [-3.074, 1.916, 6.32], [0.0, 1.916, 6.32], [-9.224, 6.797, 6.117], [-6.149, 6.797, 6.117], [-3.075, 6.797, 6.117], [0.0, 6.797, 6.117], [-7.686, 2.467, 7.105], [-4.612, 2.467, 7.105], [-1.537, 2.467, 7.105], [-10.761, 2.467, 7.105], [-7.687, 4.372, 7.177], [-4.612, 4.372, 7.177], [-1.537, 4.372, 7.177], [-10.761, 4.372, 7.177], [-9.224, 7.592, 8.034], [-6.149, 7.592, 8.034], [-3.075, 7.592, 8.034], [-0.0, 7.592, 8.034], [-9.224, 9.459, 8.021], [-6.149, 9.459, 8.021], [-3.075, 9.459, 8.021], [0.0, 9.459, 8.021], [-7.687, 0.012, 8.9], [-4.612, 0.012, 8.9], [-1.537, 0.012, 8.9], [-10.762, 0.012, 8.9], [-7.687, 5.043, 8.969], [-4.612, 5.043, 8.969], [-1.537, 5.043, 8.969], [1.537, 5.043, 8.969], [-7.687, 1.894, 8.959], [-4.612, 1.894, 8.959], [-1.537, 1.894, 8.959], [-10.762, 1.894, 8.959], [-7.687, 6.922, 8.884], [-4.612, 6.922, 8.884], [-1.537, 6.922, 8.884], [1.537, 6.922, 8.884], [-9.224, 2.517, 9.816], [-6.149, 2.517, 9.816], [-3.075, 2.517, 9.816], [0.0, 2.517, 9.816], [-9.224, 4.41, 9.816], [-6.149, 4.41, 9.816], [-3.075, 4.41, 9.816], [-0.0, 4.41, 9.816], [-7.689, 7.576, 10.702], [-4.607, 7.576, 10.713], [-1.541, 7.578, 10.713], [1.533, 7.578, 10.704], [-7.69, 9.454, 10.707], [-4.605, 9.455, 10.705], [-1.538, 9.456, 10.704], [1.535, 9.456, 10.709], [-9.221, 0.01, 11.584], [-6.144, 0.01, 11.601], [-3.08, 0.018, 11.593], [-0.004, 0.012, 11.602], [-9.231, 5.048, 11.596], [-6.15, 5.048, 11.596], [-3.072, 5.054, 11.612], [-0.004, 5.051, 11.604], [-9.222, 1.893, 11.595], [-6.141, 1.896, 11.61], [-3.075, 1.906, 11.607], [-0.004, 1.898, 11.599], [-9.229, 6.935, 11.575], [-6.151, 6.932, 11.578], [-3.073, 6.941, 11.615], [-0.004, 6.937, 11.587], [-7.687, 2.526, 12.462], [-4.608, 2.539, 12.484], [-1.535, 2.544, 12.472], [-10.763, 2.524, 12.46], [-7.691, 4.411, 12.449], [-4.614, 4.43, 12.476], [-1.534, 4.437, 12.495], [-10.768, 4.412, 12.465], [-6.161, 7.556, 13.386], [-3.071, 7.564, 13.452], [-0.002, 7.558, 13.402], [-9.237, 7.548, 13.389], [-6.139, 9.447, 13.372], [-3.063, 9.457, 13.416], [-0.014, 9.455, 13.388], [-9.233, 9.448, 13.416], [-4.611, 10.086, 14.276], [-1.534, 10.099, 14.304], [1.513, 10.1, 14.279], [-7.668, 10.074, 14.271], [-7.698, 5.034, 14.226], [-4.628, 5.081, 14.258], [-1.529, 5.067, 14.301], [1.529, 5.024, 14.254], [-7.683, 1.904, 14.254], [-4.599, 1.925, 14.297], [-1.541, 1.92, 14.248], [-10.758, 1.892, 14.236], [-7.705, 6.9, 14.207], [-4.636, 6.948, 14.274], [-1.518, 6.942, 14.307], [1.536, 6.894, 14.222], [-9.232, 2.557, 15.094], [-6.156, 2.592, 15.112], [-3.055, 2.623, 15.13], [0.01, 2.523, 15.114], [-9.223, 4.404, 15.088], [-6.164, 4.441, 15.091], [-3.09, 4.481, 15.124], [0.002, 4.385, 15.162], [-3.274, 12.227, 17.566], [-4.331, 9.83, 16.862], [-4.987, 7.381, 16.224], [-3.093, 15.115, 17.038], [-6.116, 11.817, 17.443], [-6.974, 9.486, 16.672], [-4.672, 17.159, 16.184], [-9.076, 15.059, 17.087], [-9.09, 11.375, 17.33], [-9.257, 8.669, 17.661], [-6.231, 15.043, 17.019], [-11.734, 12.141, 17.47], [-11.436, 9.607, 16.692], [-7.697, 17.209, 16.199], [-1.67, 10.026, 17.015], [-13.518, 7.421, 16.266], [-12.482, 15.378, 16.948], [-2.636, 13.965, 19.467], [-2.879, 10.547, 19.542], [-3.059, 7.792, 18.284], [-0.037, 14.881, 19.514], [-5.124, 12.692, 19.628], [-5.392, 9.648, 19.41], [-5.373, 6.749, 19.463], [-7.524, 14.405, 19.343], [-7.718, 11.459, 19.587], [-7.696, 8.351, 19.624], [-4.927, 15.619, 19.368], [-10.018, 13.25, 19.38], [-10.454, 10.324, 19.474], [-10.464, 7.246, 19.572], [-12.829, 12.016, 19.686], [-12.918, 8.972, 19.394], [-9.96, 16.238, 19.408], [-1.802, 15.215, 21.775], [-1.983, 12.254, 21.775], [-2.164, 9.294, 21.775], [-2.345, 6.333, 21.775], [-4.334, 14.031, 21.775], [-4.515, 11.07, 21.775], [-4.696, 8.109, 21.775], [-6.686, 15.807, 21.775], [-6.866, 12.846, 21.775], [-7.047, 9.886, 21.775], [-7.228, 6.925, 21.775], [-9.218, 14.623, 21.775], [-9.399, 11.662, 21.775], [-9.58, 8.701, 21.775], [-11.75, 13.439, 21.775], [-11.931, 10.478, 21.775], [-12.112, 7.517, 21.775], [-3.611, 12.452, 24.078], [-3.792, 9.491, 24.078], [-3.973, 6.53, 24.078], [-1.079, 13.636, 24.078], [-6.143, 11.267, 24.078], [-6.324, 8.306, 24.078], [-3.43, 15.412, 24.078], [-8.494, 13.044, 24.078], [-8.675, 10.083, 24.078], [-8.856, 7.122, 24.078], [-5.962, 14.228, 24.078], [-11.026, 11.86, 24.078], [-11.207, 8.899, 24.078], [-8.313, 16.004, 24.078], [-1.26, 10.675, 24.078], [-13.739, 7.714, 24.078], [-10.846, 14.82, 24.078]]}, "structure_relaxed_by_DFT": {"cell_angstrom": [[3.075, 10.067, 0.0], [-12.299, 0.0, 0.0], [0.0, 0.0, 29.578]], "elements": ["Si", "Si", "Si", "Si", "C", "C", "C", "C", "Si", "Si", "Si", "Si", "Si", "Si", "Si", "Si", "C", "C", "C", "C", "C", "C", "C", "C", "Si", "Si", "Si", "Si", "C", "C", "C", "C", "Si", "Si", "Si", "Si", "C", "C", "C", "C", "Si", "Si", "Si", "Si", "Si", "Si", "Si", "Si", "C", "C", "C", "C", "C", "C", "C", "C", "Si", "Si", "Si", "Si", "C", "C", "C", "C", "Si", "Si", "Si", "Si", "C", "C", "C", "C", "Si", "Si", "Si", "Si", "Si", "Si", "Si", "Si", "C", "C", "C", "C", "C", "C", "C", "C", "Si", "Si", "Si", "Si", "C", "C", "C", "C", "Si", "Si", "Si", "Si", "C", "C", "C", "C", "Si", "Si", "Si", "Si", "Si", "Si", "Si", "Si", "C", "C", "C", "C", "C", "C", "C", "C", "Si", "Si", "Si", "Si", "C", "C", "C", "C", "Al", "Al", "Al", "Al", "Al", "Al", "Al", "Al", "Al", "Al", "Al", "Al", "Al", "Al", "Al", "Al", "Al", "Al", "Al", "Al", "Al", "Al", "Al", "Al", "Al", "Al", "Al", "Al", "Al", "Al", "Al", "Al", "Al", "Al", "Al", "Al", "Al", "Al", "Al", "Al", "Al", "Al", "Al", "Al", "Al", "Al", "Al", "Al", "Al", "Al", "Al", "Al", "Al", "Al", "Al", "Al", "Al", "Al", "Al", "Al", "Al", "Al", "Al", "Al", "Al", "Al", "Al", "Al"], "positions_angstrom": [[-7.687, 7.661, 5.551], [-4.612, 7.661, 5.551], [-1.537, 7.661, 5.551], [1.537, 7.661, 5.551], [-7.687, 9.376, 5.5], [-4.612, 9.376, 5.5], [-1.537, 9.376, 5.5], [1.537, 9.376, 5.5], [-9.224, 0.084, 6.136], [-6.15, 0.084, 6.136], [-3.075, 0.084, 6.136], [-0.0, 0.084, 6.136], [-9.224, 4.964, 6.415], [-6.149, 4.964, 6.415], [-3.074, 4.964, 6.415], [0.0, 4.964, 6.415], [-9.224, 1.916, 6.32], [-6.149, 1.916, 6.32], [-3.074, 1.916, 6.32], [0.0, 1.916, 6.32], [-9.224, 6.797, 6.117], [-6.149, 6.797, 6.117], [-3.075, 6.797, 6.117], [0.0, 6.797, 6.117], [-7.686, 2.467, 7.105], [-4.612, 2.467, 7.105], [-1.537, 2.467, 7.105], [-10.761, 2.467, 7.105], [-7.687, 4.372, 7.177], [-4.612, 4.372, 7.177], [-1.537, 4.372, 7.177], [-10.761, 4.372, 7.177], [-9.224, 7.592, 8.034], [-6.149, 7.592, 8.034], [-3.075, 7.592, 8.034], [0.0, 7.592, 8.034], [-9.224, 9.459, 8.021], [-6.149, 9.459, 8.021], [-3.075, 9.459, 8.021], [0.0, 9.459, 8.021], [-7.687, 0.012, 8.9], [-4.612, 0.012, 8.9], [-1.537, 0.012, 8.9], [-10.762, 0.012, 8.9], [-7.687, 5.043, 8.969], [-4.612, 5.043, 8.969], [-1.537, 5.043, 8.969], [1.537, 5.043, 8.969], [-7.687, 1.894, 8.959], [-4.612, 1.894, 8.959], [-1.537, 1.894, 8.959], [-10.762, 1.894, 8.959], [-7.687, 6.922, 8.884], [-4.612, 6.922, 8.884], [-1.537, 6.922, 8.884], [1.537, 6.922, 8.884], [-9.224, 2.517, 9.816], [-6.149, 2.517, 9.816], [-3.075, 2.517, 9.816], [0.0, 2.517, 9.816], [-9.224, 4.41, 9.816], [-6.149, 4.41, 9.816], [-3.075, 4.41, 9.816], [0.0, 4.41, 9.816], [-7.688, 7.574, 10.699], [-4.606, 7.574, 10.707], [-1.54, 7.575, 10.707], [1.535, 7.576, 10.699], [-7.689, 9.452, 10.708], [-4.604, 9.453, 10.702], [-1.536, 9.454, 10.7], [1.538, 9.455, 10.709], [-9.218, 0.007, 11.582], [-6.141, 0.008, 11.595], [-3.079, 0.015, 11.589], [-0.001, 0.008, 11.607], [-9.228, 5.049, 11.59], [-6.147, 5.048, 11.59], [-3.07, 5.055, 11.604], [-0.001, 5.051, 11.595], [-9.22, 1.889, 11.593], [-6.139, 1.893, 11.608], [-3.075, 1.902, 11.606], [-0.001, 1.892, 11.597], [-9.228, 6.934, 11.569], [-6.148, 6.931, 11.57], [-3.073, 6.939, 11.605], [-0.002, 6.934, 11.576], [-7.684, 2.525, 12.454], [-4.606, 2.538, 12.481], [-1.533, 2.542, 12.461], [-10.76, 2.523, 12.451], [-7.688, 4.406, 12.437], [-4.611, 4.426, 12.466], [-1.531, 4.431, 12.476], [-10.765, 4.407, 12.451], [-6.153, 7.553, 13.377], [-3.07, 7.563, 13.439], [0.001, 7.556, 13.386], [-9.233, 7.545, 13.384], [-6.133, 9.444, 13.366], [-3.059, 9.456, 13.4], [-0.012, 9.451, 13.378], [-9.227, 9.443, 13.422], [-4.603, 10.092, 14.261], [-1.53, 10.097, 14.291], [1.51, 10.103, 14.273], [-7.657, 10.077, 14.272], [-7.689, 5.027, 14.207], [-4.622, 5.077, 14.245], [-1.522, 5.061, 14.273], [1.532, 5.019, 14.233], [-7.679, 1.906, 14.242], [-4.596, 1.919, 14.294], [-1.539, 1.92, 14.231], [-10.753, 1.892, 14.224], [-7.698, 6.888, 14.188], [-4.63, 6.942, 14.267], [-1.516, 6.935, 14.283], [1.536, 6.887, 14.205], [-9.227, 2.561, 15.076], [-6.154, 2.59, 15.104], [-3.047, 2.62, 15.111], [0.01, 2.525, 15.093], [-9.22, 4.408, 15.069], [-6.156, 4.436, 15.077], [-3.081, 4.476, 15.1], [0.006, 4.382, 15.138], [-3.32, 12.212, 17.552], [-4.343, 9.808, 16.823], [-4.964, 7.352, 16.228], [-3.107, 15.109, 17.019], [-6.126, 11.813, 17.423], [-6.985, 9.478, 16.681], [-4.641, 17.154, 16.151], [-9.103, 15.064, 17.06], [-9.085, 11.359, 17.288], [-9.259, 8.628, 17.592], [-6.228, 15.054, 16.994], [-11.704, 12.174, 17.462], [-11.43, 9.626, 16.683], [-7.73, 17.215, 16.17], [-1.69, 9.973, 16.966], [-13.551, 7.386, 16.245], [-12.338, 15.403, 16.913], [-2.663, 13.955, 19.449], [-2.892, 10.491, 19.493], [-3.062, 7.793, 18.282], [-0.09, 14.923, 19.496], [-5.141, 12.658, 19.62], [-5.423, 9.598, 19.391], [-5.44, 6.734, 19.42], [-7.539, 14.423, 19.34], [-7.748, 11.44, 19.574], [-7.759, 8.363, 19.611], [-4.961, 15.598, 19.402], [-10.034, 13.272, 19.361], [-10.451, 10.296, 19.447], [-10.472, 7.256, 19.531], [-12.839, 11.993, 19.657], [-12.898, 8.951, 19.385], [-9.964, 16.226, 19.436], [-1.8, 15.208, 21.74], [-1.981, 12.247, 21.74], [-2.162, 9.286, 21.74], [-2.343, 6.325, 21.74], [-4.332, 14.023, 21.74], [-4.513, 11.063, 21.74], [-4.694, 8.102, 21.74], [-6.684, 15.8, 21.74], [-6.865, 12.839, 21.74], [-7.045, 9.878, 21.74], [-7.226, 6.918, 21.74], [-9.216, 14.616, 21.74], [-9.397, 11.655, 21.74], [-9.578, 8.694, 21.74], [-11.748, 13.431, 21.74], [-11.929, 10.47, 21.74], [-12.11, 7.51, 21.74], [-3.609, 12.444, 24.043], [-3.79, 9.484, 24.043], [-3.971, 6.523, 24.043], [-1.077, 13.629, 24.043], [-6.141, 11.26, 24.043], [-6.322, 8.299, 24.043], [-3.428, 15.405, 24.043], [-8.492, 13.036, 24.043], [-8.673, 10.076, 24.043], [-8.854, 7.115, 24.043], [-5.96, 14.221, 24.043], [-11.024, 11.852, 24.043], [-11.205, 8.891, 24.043], [-8.312, 15.997, 24.043], [-1.258, 10.668, 24.043], [-13.737, 7.707, 24.043], [-10.844, 14.813, 24.043]]}, "work_of_adhesion_is_capped": "The calculated work to part is larger than the metal's own work of cohesion, so the work of adhesion is the latter. The work to part is the interface's, and a margin of under about 0.1 J/m² doesn't settle which would break first.", "notes_on_the_results": {"warnings": ["The first layer's atoms have moved sideways against one another by 1.0 Å in rms, so that layer has turned or rearranged under the rest of the film, and the results are for that structure. In PET-MAD this placing takes 2.37 J/m² to part, against a median of 2.36 for all 16.", "Relaxed from where they part, the two sides would give 2.82 J/m². The work to part is less, since a side lies lower when it's relaxed as it was first made."]}, "run_times": ["search of a film's placings with PET-MAD (196 atoms): 241 s on 16 vCPUs (Intel Xeon).", "r²SCAN+rVV10 relaxation of a slab, 6 runs (68 to 196 atoms): 48 to 913 s each on 16 vCPUs (AMD EPYC, Intel Xeon).", "r²SCAN+rVV10 levels of a slab (196 atoms): 105 s on 16 vCPUs (Intel Xeon)."]}